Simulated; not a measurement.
{"formula": "WMoTeSe3", "space_group": "P-6m2", "property": "electric field gradients and quadrupole couplings", "method": {"name": "r²SCAN+rVV10", "program": "dft", "known_error": "In our tests on 74 crystals, 83 quadrupole couplings of various elements lay typically 10% from the measured ones, and within 25% four times in five, though small ones can be far off."}, "notes": ["The gradients are for atoms at rest. Vzz is the tensor's principal value of largest size. A coupling is the size of eQVzz/h, for the isotope's tabulated quadrupole moment Q (Stone, IAEA, INDC(NDS)-0833, 2021). A site's number counts its element's sites in the structure's order.", "Spin–orbit coupling is left out, which can move the gradients at and beside W and Te. In our tests it moved some heavy elements' by next to nothing, and Bi's in Bi₂Se₃ by over half.", "We haven't compared a gradient at W with measurement, so the known error doesn't cover it.", "The remaining notes are on the crystal's structure and ground state.", "Without spin–orbit coupling, a narrow gap in r²SCAN+rVV10 of a compound of Sb, Te, Hg or Tl can be too wide as well as too narrow."], "structure": {"cell": {"a": 3.356, "c": 26.845}, "sites": [["W", "2g", 0, 0, 0.2426], ["Mo", "1c", "1/3", "2/3", 0], ["Mo", "1d", "1/3", "2/3", 0.5], ["Te", "2g", 0, 0, 0.4304], ["Se", "2g", 0, 0, 0.0611], ["Se", "2h", "1/3", "2/3", 0.1813], ["Se", "2h", "1/3", "2/3", 0.304]], "relaxed_in": "r²SCAN+rVV10", "starting_structure": "a calculated one from the Alexandria database"}, "values": {"sites": {"W": {"Vzz_1e21_V_per_m2": -19.0, "asymmetry": 0.0}, "Mo1": {"Vzz_1e21_V_per_m2": -7.88, "asymmetry": 0.0, "Vzz_axis": "along c", "isotope": "95Mo", "quadrupole_coupling_size_MHz": 4.19, "highest_NQR_line_MHz": 1.26}, "Mo2": {"Vzz_1e21_V_per_m2": -3.01, "asymmetry": 0.0, "Vzz_axis": "along c", "isotope": "95Mo", "quadrupole_coupling_size_MHz": 1.6, "highest_NQR_line_MHz": 0.48}, "Te": {"Vzz_1e21_V_per_m2": -19.4, "asymmetry": 0.0}, "Se1": {"Vzz_1e21_V_per_m2": -11.0, "asymmetry": 0.0}, "Se2": {"Vzz_1e21_V_per_m2": -9.35, "asymmetry": 0.0}, "Se3": {"Vzz_1e21_V_per_m2": -9.12, "asymmetry": 0.0}}}, "ground_state": {"method": "r²SCAN+rVV10", "program": "dft", "energy_above_hull_meV_per_atom": 26, "magnetic_order": "none"}, "notes_on_the_results": {"notes": ["By Löwdin's projections, Mo1's d orbitals hold 5.22 electrons, and dxy + dx²−y² − (dxz + dyz)/2 − dz² is −0.01, with z along the axis of Vzz; Mo2's d orbitals hold 5.52 electrons, and dxy + dx²−y² − (dxz + dyz)/2 − dz² is +0.08, with z along the axis of Vzz. These counts move charge from anions to cations, so they compare only between sites with like neighbours, and to about 0.03 electron. A positive imbalance makes Vzz more positive, but uneven p orbitals, which aren't counted, often outweigh it."]}, "run_times": {"this_property": ["r²SCAN+rVV10 single point with electric field gradients (12 atoms, 242 k-points): 42 s on 4 vCPUs (AMD EPYC).", "r²SCAN+rVV10 single point (12 atoms, 242 k-points): 48 s on 4 vCPUs (AMD EPYC).", "Together these used 6.0 vCPU-minutes."]}}